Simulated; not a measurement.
{"formula": "Sr2CuTe2F2", "space_group": "P-4m2", "property": "lattice thermal conductivity", "of": {"temperature_K": 600}, "method": {"name": "the phonons' Boltzmann equation with three-phonon, four-phonon and isotope scattering but none by electrons, and wave-like tunnelling between branches, on forces from r²SCAN", "program": "The DFT code, phono3py 4.13 and FourPhonon 1.3, with our own scripts for the force constants", "known_error": "In our tests near 300 K, some in PBEsol, crystals that were too anharmonic for this method or had imaginary modes came out at 0.3 to 4 times the measured value."}, "notes": ["The crystal is taken as perfectly ordered, and any mixing of its elements on one kind of site, as in a solid solution, would usually lower the conductivity, and greatly if their masses differ widely.", "In r²SCAN the crystal has no gap, or one of under 0.1 eV. Heat that electrons carry, which is most of a good metal's, is left out, and so is their scattering of phonons. In our test, InAs, InSb and black phosphorus, whose calculated gaps are under 0.1 eV, came within 13% of their measured conductivities. Cu, TiC and θ-TaN came within 15% of the lattice's part in published calculations that have that scattering, but W was 4 times as high. Al was about 2 to 3.5 times as high as published even without it. TiN, HfN, TaC and NbC, which were checked for their high values, were 4 to 9 times as high as published lattice parts.", "The supercells' electrons are smeared by 0.2 eV, which weakens any anomaly that comes from the Fermi surface.", "Wavevectors q are in the reciprocal axes of the conventional cell.", "The values leave out spin–orbit coupling."], "caution": "Some of these results are doubtful; see the notes after them.", "values": {"conductivity_W_per_m_K": null}, "structure": {"cell": {"a": 4.166, "c": 9.352}, "sites": [["Sr", "2g", 0, 0.5, 0.3537], ["Cu", "1a", 0, 0, 0], ["Te", "2g", 0, 0.5, 0.8392], ["F", "1c", 0.5, 0.5, 0.5], ["F", "1d", 0, 0, 0.5]], "relaxed_in": "r²SCAN", "starting_structure": "a calculated one from the Open Quantum Materials Database"}, "ground_state": {"method": "r²SCAN", "program": "dft", "energy_above_hull_meV_per_atom": 55, "magnetic_order": "none"}, "notes_on_the_results": {"notes": ["The conductivity isn't settled, since in displacements as large as thermal motion's at 600 K the cubic forces are 35.6% of the harmonic ones, and we trust force constants of the lattice at rest only up to 30%. Its phonons' widths are on average 6.4% of their frequencies. The fitted force constants give no imaginary phonon.", "The solution itself came to 1.16 W/(m K), as a mean over directions. That and the figures below may be far off, and count as no values. In our tests, crystals that were too anharmonic mostly came out at 0.4 to 0.9 times their measured conductivities, but CuI at 4 times. The force constants were fitted to the forces in 148 randomly displaced supercells, without the long-range forces of Born charges, which need a gap.", "By direction, the solution came to 1.27 W/(m K) in the plane of a and b, and 0.94 along c.", "The heat capacity is 1.76 MJ/(m³ K). In displacements as large as classical thermal motion's, the cubic forces are 36% of the harmonic ones. The strongest bonds set that figure, which says little of a loosely held atom. Over all the modes, most of which carry little heat, the phonons' widths are on average 6.4% of their frequencies. Four-phonon collisions make 13% of the scattering of those that carry the heat.", "Half of the heat is carried by phonons below 39 cm⁻¹, and nine tenths below 113, in a spectrum that reaches 311 and whose widest gap runs from 179 to 202. Half is carried by free paths of over 8.7 nm, in modes that hold 1.4% of the heat capacity. Half is carried by phonons that are faster than 2.0 km/s, and half by those that live longer than 4.1 ps. These medians follow whichever modes still carry the heat, so more scattering can raise them.", "By frequency, in steps of 25 cm⁻¹ from zero, the shares of the heat are 28, 35, 19, 6, 3, 2, 1, 0, 1 and 2%, with 4% above 250. By branch, counted from the lowest at each wavevector, the first 6 carry 27, 19, 25, 6, 5 and 3%, and the other 15 together 14%.", "These are the 8 modes with the largest shares of the heat on this mesh of 1,575 wavevectors, each with its number of equivalent wavevectors, its frequency, speed and lifetime, and their joint share: branch 3 at q = (1/15, 0, 0), ×4, 20 cm⁻¹, 3.7 km/s, 32 ps, 5.2%; branch 3 at q = (1/15, 0, 1/7), ×8, 30 cm⁻¹, 3.9 km/s, 10 ps, 3.2%; branch 1 at q = (1/15, 0, 0), ×4, 12 cm⁻¹, 2.2 km/s, 51 ps, 2.8%; branch 3 at q = (0, 0, 1/7), ×2, 16 cm⁻¹, 3.2 km/s, 49 ps, 2.7%; branch 1 at q = (1/15, 1/15, 1/7), ×8, 15 cm⁻¹, 2.3 km/s, 22 ps, 2.1%; branch 3 at q = (1/15, 1/15, 0), ×4, 30 cm⁻¹, 3.8 km/s, 14 ps, 2.0%; branch 1 at q = (1/15, 0, 1/7), ×8, 10 cm⁻¹, 1.4 km/s, 43 ps, 1.8%; branch 2 at q = (1/15, 0, 1/7), ×8, 17 cm⁻¹, 2.3 km/s, 17 ps, 1.8%. The modes nearest Γ also stand for the longer waves that the mesh misses, so their shares, and those of the lowest frequencies, depend on the mesh.", "It would be 16% higher without four-phonon scattering, the same with one isotope of each element, and 2% lower by relaxation times, which treat every collision as resisting the flow. Tunnelling between modes gives 12% of it, or 0.13 W/(m K), which is left out of the shares of the heat above. Our own correction for the longest sound waves, which phono3py's mesh samples poorly, gives 10% of the conductivity. In grains of 100 nm, whose walls scatter every phonon, it is 0.97 W/(m K), or 84% as much. That includes 0.13 W/(m K) of tunnelling, which was calculated again with the walls' scattering added to the modes' widths. Of the heat in those grains, tunnelling aside, half is carried below 45 cm⁻¹ and nine tenths below 134, and the lowest three branches carry 66%. With tunnelling, the conductivity within such a grain is 1.07 W/(m K) along a, 1.07 along b and 0.77 along c. Tunnelling isn't calculated again for the mean values without four-phonon scattering and with one isotope of each element, but is held at 0.13 W/(m K).", "By the fitted force constants, the lowest optical mode at Γ is 70 cm⁻¹, moving the atoms mostly perpendicular to c, with 59% of its kinetic energy on Te, 24% on Cu and 15% on Sr; and the lowest mode of the waves that double the cell, at Z, is 41 cm⁻¹, moving the atoms mostly perpendicular to c, with 42% of its kinetic energy on Sr, 33% on Te and 16% on Cu. A mode can be low because its atoms are heavy, so these shares needn't show which atom is held most loosely.", "At 600 K its phonons are strongly damped. Heat then also shifts their frequencies, which is left out, and can change the value by a third or more.", "A separate calculation of its harmonic spectrum, by frozen waves, found no imaginary mode at its own wavevectors."]}, "run_times": {"this_property": ["Drawing of randomly displaced supercells: 1 s on 4 vCPUs (Intel Xeon).", "r²SCAN single point, 152 runs: from 8 s (21 atoms, 36 k-points) to 50 s (35 atoms, 4×4×4 k-mesh) on 16 vCPUs, summing to 50 min.", "phono3py and FourPhonon, phonon Boltzmann transport with three-phonon scattering and randomly sampled four-phonon processes, after a fit of force constants to given forces (7 atoms, 1,575 three-phonon q-points): 2.8 min on 16 vCPUs (Intel Xeon).", "Together these used 14 vCPU-hours."]}}